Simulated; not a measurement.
{"formula": "CsBe2(BO3)F2", "space_group": "R32", "property": "relaxed structure and formation energy", "method": {"name": "r²SCAN", "program": "dft", "known_error": "On oxides and halides in our tests, it missed measured formation enthalpies by 0.07 eV per atom and volumes by 1% on average. Its competing phases and elements may have used any of our builds. Put on one zero, their energies agreed within 0.13 meV per atom in nine of ten, but about one magnetic run in fifty ended in another state."}, "notes": ["A learned potential took the relaxation's first steps, and DFT finished it. No distortion of lower symmetry was looked for, except any that an order of spins or orbitals brings, so the crystal may be unstable against one.", "The hull is built from a list of measured and predicted phases of these elements, in the same method. Most of those were relaxed by a learned potential and then loosely by DFT, which in a few left the potential's cell as it was.", "The formation energy is relative to bcc Cs, hcp Be, α-rhombohedral B, O₂ molecules and F₂ molecules.", "Our list of phases has no other structure of this formula, so none was compared.", "The gap in r²SCAN is typically 20 to 30% too narrow, by our tests."], "structure": {"cell": {"a": 4.459, "c": 21.36}, "sites": [["Cs", "3a", 0, 0, 0], ["Be", "6c", 0, 0, 0.1925], ["B", "3b", 0, 0, 0.5], ["O", "9e", 0.3079, 0, 0.5], ["F", "6c", 0, 0, 0.2642]], "relaxed_in": "r²SCAN", "before_relaxation": {"source": "a measured one from the Crystallography Open Database", "space_group": "R32", "cell": {"a": 4.458, "c": 21.31}, "sites": [["Cs", "3a", 0, 0, 0], ["Be", "6c", 0, 0, 0.1927], ["B", "3b", 0, 0, 0.5], ["O", "9e", 0.3071, 0, 0.5], ["F", "6c", 0, 0, 0.2643]]}}, "values": {"formation_energy_eV_per_atom": -3.043, "energy_above_hull_meV_per_atom": 0, "cohesive_energy_eV_per_atom": 5.79, "band_gap_eV": 6.67, "gap_is_direct": false, "least_direct_gap_eV": 6.69, "density_g_per_cm3": 3.36, "volume_Å3_per_atom": 13.62, "magnetic_order": "none", "dimensions_of_bonding": 3, "is_polar": false, "nearest_neighbours_Å": {"B–O": 1.37, "Be–F": 1.53, "Cs–F": 2.97}, "neighbours": {"Cs": "6 F at 2.97 Å [CsF₆ octahedron, angles 83 to 97°]", "Be": "1 F at 1.53 Å and 3 O at 1.64 Å [BeFO₃ tetrahedron]", "B": "3 O at 1.37 Å", "O": "1 B at 1.37 Å and 2 Be at 1.64 Å", "F": "1 Be at 1.53 Å and 3 Cs at 2.97 Å"}, "shortest_distances_of_other_pairs_Å": {"Be–Be": 2.8, "Cs–Be": 3.96}, "lowest_mixture_of_other_formulas": [{"formula": "CsBe4(BO3)3", "space_group": "Pnma", "share_of_atoms": 0.378, "formation_energy_eV_per_atom": -2.778, "structure_is_from": "the Materials Project"}, {"formula": "Cs2BeF4", "space_group": "Pnma", "share_of_atoms": 0.311, "formation_energy_eV_per_atom": -3.312, "structure_is_from": "the Materials Project"}, {"formula": "Be2(BO3)F", "space_group": "R-3c", "share_of_atoms": 0.311, "formation_energy_eV_per_atom": -3.008, "structure_is_from": "the Materials Project"}], "energy_above_that_mixture_meV_per_atom": -27}, "measured": ["Measured at an unlisted temperature: a = 4.458 Å and c = 21.310 Å (McMillen et al., Acta Crystallographica B, 2009; COD 2104393). The relaxed volume is 0.3% larger. In the measured cell, the relaxed fractional coordinates put every atom within 0.01 Å of its measured place.", "The measured optical gap is 8.23 eV, at an unstated temperature, taken here to be of the form with space group R32 (quoted by Kang and Lin, Light: Science & Applications, 2022).", "The measured birefringence is 0.064, for light of 400 nm (quoted by Kang and Lin, Light: Science & Applications, 2022).", "Measured: optical gap 8.23 eV (UV absorption edge).", "Measured: volume 13.58 Å³/atom (293 K, diffraction)."], "notes_on_the_results": {"notes": ["Through its 3 O and 1 F, Be shares corners with 3 Be (Be–O–Be 117°) and 3 B. Through its 3 O, B shares corners with 6 Be. That count leaves out Cs.", "The relaxed crystal is itself among the listed phases, one from the Materials Project, and the Materials Project or the COD lists a sample in its space group.", "No moments survive from a start with parallel spins.", "The band gap is indirect, from a point near k = (0, 0, 1.17) to Γ. The least direct gap lies at Γ. Here k is in the reciprocal axes of the conventional cell."]}, "run_times": {"relaxation_and_ground_state": ["r²SCAN single point, 2 runs (9 atoms): 8 s (338 k-points) and 9 s (108 k-points, spin-polarised) on 4 vCPUs (AMD EPYC).", "r²SCAN relaxation (9 atoms, 108 k-points, 6 steps): 9 s on 4 vCPUs (AMD EPYC).", "r²SCAN single point with band energies, 2 runs (9 atoms, 108 k-points): 7 s (bands at 10 k-points) and 11 s (bands at 68 k-points) on 4 vCPUs (AMD EPYC).", "Together these used 2.9 vCPU-minutes."]}}